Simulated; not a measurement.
{"formula": "Y5Sc5Si6", "space_group": "Amm2", "property": "Bader charges", "method": {"name": "r²SCAN, with Bader's analysis of the density", "program": "our DFT code", "known_error": "In our tests on over 100 crystals, our DFT code's and VASP's mean charges of an element differed by 0.01 e in the median, and by about 0.3 e at most, in perchlorates, where our DFT code's match a calculation with all the electrons."}, "notes": ["Sites are numbered by element in the order of the structure's list, and are given only where an element's atoms differ by 0.05 e or more.", "A Bader charge is not an oxidation state: in a salt it's usually smaller, and in an alloy it also counts how the atoms share the space.", "Our own script averages the atoms' charges, and gives any maximum of the density on a bond between two like atoms of a non-metal or metalloid to those atoms.", "Electrons between the atoms, as in an electride, count as an atom's unless the density has a maximum there."], "caution": "Some of these results are doubtful; see the notes after them.", "structure": {"cell": {"a": 6.026, "b": 14.192, "c": 8.246}, "sites": [["Y", "2a", 0, 0, 0], ["Y", "4d", 0, 0.1216, 0.3723], ["Y", "4e", 0.5, 0.1226, 0.1266], ["Sc", "2b", 0.5, 0, 0.4979], ["Sc", "8f", 0.2507, 0.1662, 0.7475], ["Si", "2a", 0, 0, 0.648], ["Si", "2b", 0.5, 0, 0.8447], ["Si", "4d", 0, 0.1996, 0.0503], ["Si", "4e", 0.5, 0.1947, 0.4506]], "relaxed_in": "r²SCAN", "starting_structure": "a calculated one from the Materials Project"}, "values": {"mean_charges_e": {"Y": null, "Sc": 1.43, "Si": -2.24}, "charges_of_unlike_sites_e": {"Sc1": 1.37, "Sc2": 1.44}, "mean_basin_volumes_Å3": {"Y": 17.8, "Sc": 12.7, "Si": 31.9}, "electrons_outside_the_atoms_per_formula_unit": null}, "ground_state": {"method": "r²SCAN", "program": "our DFT code", "energy_above_hull_meV_per_atom": 9, "magnetic_order": "ferromagnetic", "kind_of_order_is_decided_in_this_method": false}, "notes_on_the_results": {"notes": ["The density has maxima away from the nuclei, whose 0.85 electrons per formula unit belong to no atom.", "Some are so faint that a small change of the density could remove them. Y has +1.43 e with them and about +1.29 without, so its charge is not settled.", "The basins leave out 2% of the cell, where the density is under 0.001 electrons per bohr³ or belongs to no atom.", "The remaining notes are on the crystal's structure and ground state.", "The magnetic order is undecided, since the lowest states are too close to rank with confidence. DFT often gives a metal weak moments that the real one lacks, so this one's may not be real."]}, "run_times": {"this_property": ["Our DFT code, r²SCAN single point with Bader charges (16 atoms, 252 k-points, spin-polarised): 1.8 min on 16 vCPUs (AMD EPYC)."]}}